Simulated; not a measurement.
{"formula": "CaZnGe", "space_group": "Pnma", "property": "orbital make-up of the electronic states", "method": {"name": "r²SCAN, with Löwdin's projections of the states", "program": "our DFT code", "known_error": "In our tests on 61 crystals, our DFT code and VASP agreed within 0.05 eV on a centre and 1 point on a share nine times in ten, but another choice of orbitals often changes a share by 10 to 60% of itself, and typically moves a centre by 0.1 eV, or by 0.3 for an early metal's d and 0.7 for a metal's p."}, "notes": ["Our DFT code projects the states on free atoms' orbitals, made orthogonal by Löwdin's method, and our own script averages over energy, so counts and shares are approximate.", "A shell's centre is the mean energy of the middle 80% of its filled states, over all its element's atoms, and its marks are the means around their 10% and 90% points. Its count includes its share of the bonds, so a formally empty shell has one too.", "In our tests against measurement (in arXiv:1505.05245 and arXiv:2007.11150), r²SCAN put the d states of Zn and Cd 1.6 to 3.2 eV too high.", "Energies are from the Fermi level, and states are counted down to −17 eV. A shell may have gaps between its marks, so its centre is a mean and needn't be a level. Weight in a distant band can pull a mark far out, and the centre too.", "Densities of states are of both spins, and are converged to about 5%, except beside narrow peaks and in dips. Those at the Fermi level are averaged over about 0.1 eV, so beside a steep edge they take in its tail.", "The rest of the states lies in shells that aren't named, such as most elements' outer s, or in no orbital, as between the atoms. Most metals' empty p shells aren't projected on, so their neighbours' counts and shares take in part of that weight.", "The empty d shell of Ca is projected on for the shares, and not for the counts.", "The d shell of Ca is wide enough to take in part of the neighbours' states, so its weight at the Fermi level can be too high."], "caution": "The crystal's structure or ground state is in some doubt; see the notes after the results.", "values": {"filled_shells": {"Zn 3d": {"electrons_per_atom": 10.0, "centre_eV": -7.99, "lower_mark_eV": -8.2, "upper_mark_eV": -7.7}, "Ge 4s": {"electrons_per_atom": 1.7, "centre_eV": -8.94, "lower_mark_eV": -10.2, "upper_mark_eV": -4.6}, "Ge 4p": {"electrons_per_atom": 4.3, "centre_eV": -2.75, "lower_mark_eV": -5.7, "upper_mark_eV": -1.1}}, "states_at_the_fermi_level_per_eV_per_atom": 0.11, "mean_states_per_eV_per_atom_in_ranges_from_the_fermi_level": {"−1.5 to 0 eV": 0.26, "−0.3 to 0 eV": 0.082, "0 to 0.3 eV": 0.16, "0 to 1.5 eV": 0.41}, "shares_at_the_fermi_level_percent": {"Ca 3d": 37, "Ge 4p": 36, "Ge 4s": 2, "Zn 3d": 1, "the rest": 23}, "states_at_the_fermi_level_per_eV_per_atom_of_its_element": {"Ca 3d": 0.13, "Zn 3d": 0.004, "Ge 4s": 0.007, "Ge 4p": 0.12}}, "structure": {"cell": {"a": 7.351, "b": 4.36, "c": 7.607}, "sites": [["Ca", "4c", 0.0038, 0.25, 0.2035], ["Zn", "4c", 0.1725, 0.25, 0.5789], ["Ge", "4c", 0.2864, 0.25, 0.9048]], "relaxed_in": "r²SCAN", "starting_structure": "a calculated one from the Open Quantum Materials Database"}, "ground_state": {"method": "r²SCAN", "program": "our DFT code", "energy_above_hull_meV_per_atom": 29, "magnetic_order": "none"}, "notes_on_the_results": {"notes": ["Within 1.5 eV of the Fermi level the density of states, per eV and atom and averaged over about 0.1 eV, is highest (0.58) at +1.20 eV. Within 1.5 eV of the Fermi level it is lowest (0.078) at −0.15 eV.", "The remaining notes are on the crystal's structure and ground state.", "The crystal lies 29 meV per atom above another structure of this formula, one from the Materials Project in space group P6_3/mmc."]}, "run_times": {"this_property": ["Our DFT code, r²SCAN single point with density of states, 2 runs (12 atoms, 200 k-points, 1,215-point k-mesh for the density of states): 56 to 63 s each on 16 vCPUs (Intel Xeon).", "Of these, the runs added for the analysis of the shells (methods run: r²SCAN) used 15 vCPU-minutes.", "Of these, the runs added for the analysis of the Fermi level (methods run: r²SCAN) used 17 vCPU-minutes.", "A calculation may also rest on runs that weren't added for it."]}}